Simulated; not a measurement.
{"material": "amorphous Hf₁O₁.₇₁N₀.₁₉ on monolayer WSe₂", "family": "amorphous insulators on monolayer channels", "design": {"channel": "WSe2", "host": "Hf", "guest": null, "share": 0.3, "nitrogen": 0.1}, "what": "one periodic stack of amorphous Hf₁O₁.₇₁N₀.₁₉ and monolayer WSe₂, with two interfaces", "formula": "Hf41W12H8N8O74Se24", "method": "A stack is periodic, with one perfect trigonal prismatic sheet of 12 formula units between the two faces of a film of the insulator. The film was melted and quenched alone by the learned potential PET-MAD, with every mass set to 25 u, and four hydrogens on each face, which extra anions balance (two H₂O in an oxide). Restraints kept it within 21 Å, the anions apart, and each hydrogen on an anion near its face. That potential, with D3's dispersion, laid the sheet on the film and set the stack's height. Then r²SCAN+rVV10 relaxed its atoms for up to about eight steps at Γ, and r²SCAN at one other k-point lined up the sheet and the film's middle by the potentials at their atoms. The insulator's edges are medians over 6 cells of the glass alone, which PET-MAD quenched and r²SCAN relaxed. They are from PBE0 with 1/ε∞ of exact exchange, in one snapshot of PET-MAD's zero-point and 300 K vibrations. The sheet is cut from the 2H crystal, as r²SCAN+rVV10 relaxes that. Its edges are the free sheet's in HSE06, each moved as spin–orbit coupling moves r²SCAN's. The code is our DFT code, but for the crystal, the spin–orbit shifts and the glass's ε∞, which are VASP's.", "check_against_measurements": {"summary": "This method failed its check, against 20 barriers for holes by photoemission on MoS₂ and WS₂ of one or more layers. A change of insulator was 1.31 eV off (root mean square), where 0.5 was allowed and predicting no change gives 1.28. The values were 1.0 eV off, and the worst, one each of TiO₂ and ZnO, 2.5 eV. Three changes of channel on silica were 0.95 eV off, against 0.57. Six conduction edges by internal photoemission were from 0.4 eV too low to 1.4 eV too high. These figures are from before hydrogen was tethered to the anions in the melt. The channel's gap, which the barrier for electrons subtracts, is unchecked, as are the density, the permittivity and the bonds.", "properties": {}}, "caveats": ["The barriers rest on the dipoles of the film's faces, which the potential and the assumed amount of hydrogen set, and the standard errors leave that out. The potential feels no long-range field, and nothing keeps a film unpolarised. So a stack's barriers are for the film's middle, between faces whose own can differ by 2 eV. An insulator that is grown on a sheet may meet it quite differently, and its screening of the sheet's gap isn't included.", "A stack has a gap if r²SCAN gives it over 0.3 eV at its one k-point. The others are averaged in, and the mean is unsound if they are the majority.", "By our own rule, a cell is partly crystallised if its cations' strongest Bragg peak is over half a perfect crystal's. Glassy ones have 0.15 to 0.4 of it, and some lie between.", "The hybrid's gaps of these glasses can miss those of real films by about 2 eV either way. Silica's is 9.9 eV against a measured 8.9 (Afanas'ev and Stesmans, 2000).", "The quick quench leaves defects in some films, such as molecules of water, or silicon with under four anions."], "this_stack": {"electron_barrier_ev": 1.884, "hole_barrier_ev": 1.648, "r2scan_gap_at_one_k_point_ev": 2.254}, "mean_of_all_stacks": {"electron_barrier_ev": 1.568, "hole_barrier_ev": 1.964, "percent_with_a_gap": 100.0}, "partly_crystallised": false, "strongest_bragg_peak_of_the_cations": 0.26, "closest_pair_across_without_hydrogen": {"atoms": "Se–O", "angstrom": 2.9}, "hydrogens_on_no_anion": 0, "quench_ps": 14.1, "structure_from_learned_potential": {"lattice_angstrom": [[11.424, 0.0, 0.0], [-5.712, 9.894, 0.0], [0.0, 0.0, 22.515]], "sites_fractional": [["W", 0.1558, 0.6984, 0.0853], ["Se", 0.8239, 0.3647, 0.0136], ["Se", 0.8235, 0.3656, 0.1591], ["W", 0.3235, 0.0326, 0.0852], ["Se", 0.9891, 0.6983, 0.0113], ["Se", 0.99, 0.7001, 0.1592], ["W", 0.1581, 0.1996, 0.0852], ["Se", 0.8236, 0.8676, 0.0112], ["Se", 0.8236, 0.8679, 0.1577], ["W", 0.3226, 0.5321, 0.0853], ["Se", 0.9912, 0.1998, 0.0111], ["Se", 0.9913, 0.1976, 0.1587], ["W", 0.4888, 0.8654, 0.0844], ["Se", 0.1557, 0.5316, 0.0115], ["Se", 0.1567, 0.5324, 0.1598], ["W", 0.4893, 0.3661, 0.0857], ["Se", 0.1576, 0.0331, 0.0115], ["Se", 0.1564, 0.032, 0.159], ["W", 0.6562, 0.7012, 0.0848], ["Se", 0.3244, 0.3665, 0.0114], ["Se", 0.3232, 0.3662, 0.1594], ["W", 0.8237, 0.0334, 0.0846], ["Se", 0.4888, 0.6986, 0.0107], ["Se", 0.4891, 0.6997, 0.1583], ["W", 0.6558, 0.1982, 0.0857], ["Se", 0.322, 0.8653, 0.011], ["Se", 0.3223, 0.8654, 0.1585], ["W", 0.8239, 0.5335, 0.0858], ["Se", 0.4908, 0.2001, 0.0116], ["Se", 0.4891, 0.1989, 0.1594], ["W", 0.9901, 0.8661, 0.0849], ["Se", 0.6568, 0.5334, 0.0121], ["Se", 0.6571, 0.5356, 0.1591], ["W", 0.9914, 0.3651, 0.0862], ["Se", 0.6563, 0.033, 0.011], ["Se", 0.6562, 0.0308, 0.1585], ["O", 0.4625, 0.9856, 0.6207], ["N", 0.9831, 0.8556, 0.5552], ["N", 0.9956, 0.2845, 0.4352], ["Hf", 0.6213, 0.9563, 0.5955], ["O", 0.8268, 0.6188, 0.6096], ["O", 0.8431, 0.793, 0.2806], ["Hf", 0.0653, 0.3283, 0.3497], ["Hf", 0.9308, 0.2613, 0.5447], ["Hf", 0.0456, 0.3192, 0.804], ["O", 0.5181, 0.1164, 0.7264], ["O", 0.8186, 0.3474, 0.5108], ["Hf", 0.375, 0.4356, 0.8105], ["N", 0.2792, 0.463, 0.3554], ["O", 0.9034, 0.2602, 0.2839], ["O", 0.0362, 0.1509, 0.5346], ["Hf", 0.0611, 0.8008, 0.784], ["O", 0.8562, 0.6539, 0.7888], ["Hf", 0.0537, 0.7385, 0.6136], ["Hf", 0.9349, 0.8019, 0.4656], ["Hf", 0.9849, 0.4734, 0.4465], ["O", 0.1645, 0.6162, 0.4227], ["O", 0.2292, 0.9766, 0.7518], ["O", 0.7394, 0.0877, 0.5157], ["N", 0.852, 0.9344, 0.4466], ["Hf", 0.7717, 0.7717, 0.5829], ["O", 0.5875, 0.5112, 0.7165], ["N", 0.1394, 0.9421, 0.8619], ["O", 0.4205, 0.8575, 0.7571], ["O", 0.408, 0.5919, 0.753], ["O", 0.9503, 0.1979, 0.7179], ["Hf", 0.7122, 0.5174, 0.4452], ["N", 0.228, 0.7237, 0.6704], ["O", 0.2231, 0.1945, 0.4282], ["O", 0.1886, 0.2792, 0.761], ["O", 0.0238, 0.1418, 0.8451], ["O", 0.9475, 0.3399, 0.8813], ["O", 0.8039, 0.6946, 0.386], ["Hf", 0.3001, 0.7498, 0.4726], ["Hf", 0.5583, 0.3076, 0.7247], ["O", 0.4748, 0.1185, 0.4134], ["O", 0.5705, 0.5798, 0.5925], ["O", 0.3462, 0.2198, 0.3382], ["Hf", 0.7859, 0.3377, 0.3224], ["O", 0.1974, 0.744, 0.5532], ["O", 0.9862, 0.9493, 0.7716], ["Hf", 0.7562, 0.4094, 0.5923], ["Hf", 0.6566, 0.9045, 0.4471], ["Hf", 0.4931, 0.6095, 0.5172], ["O", 0.4424, 0.8159, 0.2909], ["O", 0.216, 0.9495, 0.6222], ["Hf", 0.7923, 0.6159, 0.7037], ["O", 0.2802, 0.1132, 0.5301], ["Hf", 0.3724, 0.3731, 0.3961], ["O", 0.2838, 0.2591, 0.6159], ["O", 0.9949, 0.1171, 0.3474], ["O", 0.802, 0.2598, 0.6137], ["Hf", 0.1172, 0.0583, 0.5865], ["O", 0.2527, 0.903, 0.4641], ["O", 0.5751, 0.4626, 0.379], ["O", 0.3882, 0.2669, 0.7659], ["O", 0.7566, 0.4697, 0.2839], ["N", 0.1137, 0.455, 0.7232], ["O", 0.6752, 0.8599, 0.3569], ["O", 0.0561, 0.9323, 0.4005], ["O", 0.7363, 0.6736, 0.4984], ["O", 0.9874, 0.5304, 0.621], ["O", 0.4829, 0.9184, 0.5123], ["Hf", 0.3417, 0.9313, 0.6928], ["O", 0.7426, 0.3562, 0.4081], ["O", 0.7474, 0.7617, 0.6773], ["O", 0.0573, 0.0855, 0.665], ["N", 0.7386, 0.94, 0.7835], ["O", 0.516, 0.1656, 0.5338], ["O", 0.0712, 0.4608, 0.5245], ["O", 0.812, 0.9626, 0.6087], ["O", 0.7772, 0.4667, 0.904], ["O", 0.4372, 0.8253, 0.4017], ["Hf", 0.1872, 0.5646, 0.6024], ["O", 0.6135, 0.1545, 0.2917], ["O", 0.2234, 0.4614, 0.8386], ["Hf", 0.7609, 0.3169, 0.8495], ["Hf", 0.4501, 0.671, 0.3471], ["Hf", 0.4402, 0.2967, 0.5575], ["O", 0.6393, 0.1218, 0.8423], ["Hf", 0.647, 0.1835, 0.4687], ["Hf", 0.5056, 0.6187, 0.6732], ["Hf", 0.8687, 0.9086, 0.3507], ["O", 0.5616, 0.3216, 0.6289], ["O", 0.6349, 0.814, 0.5327], ["Hf", 0.3495, 0.9796, 0.5486], ["Hf", 0.1656, 0.3018, 0.6737], ["O", 0.5237, 0.7816, 0.6382], ["Hf", 0.6076, 0.0113, 0.768], ["O", 0.4191, 0.4135, 0.4885], ["O", 0.5417, 0.6134, 0.2915], ["O", 0.3088, 0.9613, 0.3317], ["O", 0.6619, 0.3894, 0.8015], ["O", 0.7751, 0.4269, 0.6903], ["Hf", 0.4882, 0.9885, 0.3492], ["Hf", 0.9214, 0.3592, 0.6892], ["O", 0.1425, 0.692, 0.8024], ["Hf", 0.0256, 0.1241, 0.4448], ["Hf", 0.8488, 0.9936, 0.7], ["Hf", 0.7235, 0.5776, 0.8591], ["Hf", 0.8721, 0.9473, 0.8389], ["O", 0.2949, 0.2505, 0.8671], ["Hf", 0.2677, 0.0407, 0.3995], ["O", 0.6403, 0.4139, 0.5207], ["O", 0.8181, 0.7747, 0.8816], ["Hf", 0.1928, 0.1152, 0.7978], ["O", 0.9781, 0.4469, 0.3518], ["O", 0.9195, 0.6109, 0.4615], ["O", 0.0531, 0.3402, 0.618], ["O", 0.6681, 0.0713, 0.4033], ["O", 0.3342, 0.6269, 0.5317], ["Hf", 0.2523, 0.644, 0.7502], ["Hf", 0.7088, 0.6103, 0.3075], ["O", 0.9989, 0.758, 0.6962], ["O", 0.3136, 0.5011, 0.6407], ["O", 0.5196, 0.6688, 0.4314], ["O", 0.5335, 0.5297, 0.8606], ["O", 0.6913, 0.0304, 0.6838], ["O", 0.8679, 0.3279, 0.7777], ["H", 0.4549, 0.813, 0.2486], ["H", 0.4114, 0.231, 0.3086], ["H", 0.8674, 0.1739, 0.2646], ["H", 0.5779, 0.1589, 0.253], ["H", 0.2263, 0.9464, 0.8762], ["H", 0.2373, 0.2435, 0.8998], ["H", 0.0836, 0.9243, 0.8995], ["H", 0.9994, 0.3886, 0.9156]]}, "structure_after_r2scan": {"lattice_angstrom": [[11.424, 0.0, 0.0], [-5.712, 9.894, 0.0], [0.0, 0.0, 22.515]], "sites_fractional": [["W", 0.221, 0.7643, 0.085], ["Se", 0.8905, 0.4328, 0.0121], ["Se", 0.8888, 0.431, 0.1596], ["W", 0.3879, 0.0971, 0.0843], ["Se", 0.0537, 0.763, 0.0108], ["Se", 0.0547, 0.7651, 0.1597], ["W", 0.2225, 0.2647, 0.0847], ["Se", 0.8886, 0.9321, 0.0097], ["Se", 0.8888, 0.9329, 0.1586], ["W", 0.3883, 0.5974, 0.0846], ["Se", 0.0567, 0.2659, 0.0105], ["Se", 0.0561, 0.2637, 0.1591], ["W", 0.5541, 0.9308, 0.0834], ["Se", 0.2214, 0.5977, 0.0107], ["Se", 0.2228, 0.5986, 0.1596], ["W", 0.5533, 0.4304, 0.0848], ["Se", 0.2214, 0.0973, 0.0105], ["Se", 0.2216, 0.0973, 0.1589], ["W", 0.7221, 0.7662, 0.0845], ["Se", 0.3882, 0.4312, 0.01], ["Se", 0.3874, 0.4308, 0.1593], ["W", 0.8895, 0.0987, 0.084], ["Se", 0.5547, 0.7638, 0.0096], ["Se", 0.5553, 0.7655, 0.158], ["W", 0.7222, 0.2651, 0.0847], ["Se", 0.3866, 0.9302, 0.0098], ["Se", 0.3884, 0.9314, 0.1585], ["W", 0.888, 0.5978, 0.0856], ["Se", 0.5547, 0.2642, 0.0104], ["Se", 0.554, 0.2635, 0.1586], ["W", 0.0544, 0.9309, 0.0847], ["Se", 0.7208, 0.5979, 0.0115], ["Se", 0.7196, 0.5982, 0.1587], ["W", 0.0562, 0.4314, 0.0858], ["Se", 0.7222, 0.0989, 0.0097], ["Se", 0.7212, 0.0963, 0.1575], ["O", 0.4438, 0.966, 0.6205], ["N", 0.9654, 0.8386, 0.5556], ["N", 0.9797, 0.2668, 0.4347], ["Hf", 0.6059, 0.9412, 0.5964], ["O", 0.8074, 0.6005, 0.6098], ["O", 0.8268, 0.7788, 0.2793], ["Hf", 0.0469, 0.3104, 0.3493], ["Hf", 0.915, 0.2424, 0.5456], ["Hf", 0.025, 0.2985, 0.8058], ["O", 0.4987, 0.0981, 0.7255], ["O", 0.8026, 0.3282, 0.511], ["Hf", 0.3546, 0.4159, 0.8115], ["N", 0.2637, 0.4459, 0.3557], ["O", 0.882, 0.2412, 0.2841], ["O", 0.0208, 0.1337, 0.5343], ["Hf", 0.041, 0.781, 0.7837], ["O", 0.8369, 0.6346, 0.7891], ["Hf", 0.0348, 0.719, 0.6138], ["Hf", 0.9194, 0.784, 0.4658], ["Hf", 0.9671, 0.4544, 0.4467], ["O", 0.1452, 0.5991, 0.4233], ["O", 0.2095, 0.9565, 0.7517], ["O", 0.7227, 0.0695, 0.516], ["N", 0.8371, 0.9183, 0.4469], ["Hf", 0.7547, 0.7552, 0.583], ["O", 0.5689, 0.4926, 0.7163], ["N", 0.1182, 0.9233, 0.8616], ["O", 0.4025, 0.8377, 0.7555], ["O", 0.387, 0.5703, 0.7533], ["O", 0.9334, 0.1785, 0.7178], ["Hf", 0.6936, 0.5002, 0.4456], ["N", 0.2074, 0.7043, 0.6698], ["O", 0.2108, 0.1788, 0.429], ["O", 0.169, 0.2614, 0.7622], ["O", 0.006, 0.1217, 0.8462], ["O", 0.9224, 0.3164, 0.8825], ["O", 0.7893, 0.6789, 0.3855], ["Hf", 0.2818, 0.7338, 0.4724], ["Hf", 0.5392, 0.2894, 0.7243], ["O", 0.4556, 0.0989, 0.4148], ["O", 0.5482, 0.5585, 0.5923], ["O", 0.3277, 0.201, 0.3368], ["Hf", 0.7673, 0.3217, 0.3234], ["O", 0.178, 0.725, 0.5529], ["O", 0.9639, 0.9301, 0.7709], ["Hf", 0.7406, 0.3911, 0.5923], ["Hf", 0.6432, 0.8878, 0.4471], ["Hf", 0.4772, 0.5941, 0.5165], ["O", 0.4327, 0.8022, 0.2898], ["O", 0.1979, 0.9313, 0.6219], ["Hf", 0.7736, 0.5974, 0.7038], ["O", 0.2653, 0.099, 0.5314], ["Hf", 0.3569, 0.3553, 0.3951], ["O", 0.2685, 0.2457, 0.6166], ["O", 0.9814, 0.102, 0.3472], ["O", 0.784, 0.2393, 0.6138], ["Hf", 0.1015, 0.0424, 0.5874], ["O", 0.2324, 0.8857, 0.4649], ["O", 0.5592, 0.4477, 0.3783], ["O", 0.3683, 0.2484, 0.7647], ["O", 0.738, 0.452, 0.2834], ["N", 0.0914, 0.4336, 0.7259], ["O", 0.6621, 0.846, 0.3569], ["O", 0.0401, 0.9186, 0.4014], ["O", 0.7196, 0.658, 0.4984], ["O", 0.9679, 0.5108, 0.6201], ["O", 0.4655, 0.9037, 0.5113], ["Hf", 0.3228, 0.9131, 0.6924], ["O", 0.723, 0.3373, 0.4087], ["O", 0.7277, 0.7429, 0.6776], ["O", 0.0441, 0.0689, 0.6664], ["N", 0.7209, 0.9238, 0.7843], ["O", 0.5008, 0.1505, 0.5351], ["O", 0.0543, 0.4409, 0.5244], ["O", 0.7976, 0.947, 0.6092], ["O", 0.7516, 0.4414, 0.9056], ["O", 0.4155, 0.8059, 0.4007], ["Hf", 0.1698, 0.547, 0.6004], ["O", 0.5962, 0.1384, 0.2923], ["O", 0.2022, 0.4368, 0.8421], ["Hf", 0.7364, 0.2928, 0.8498], ["Hf", 0.4319, 0.6539, 0.3471], ["Hf", 0.4253, 0.2837, 0.5582], ["O", 0.6119, 0.0993, 0.8435], ["Hf", 0.6285, 0.1641, 0.4698], ["Hf", 0.488, 0.6011, 0.6736], ["Hf", 0.8543, 0.8929, 0.3502], ["O", 0.5454, 0.3049, 0.6293], ["O", 0.6181, 0.7974, 0.5331], ["Hf", 0.3331, 0.9641, 0.5486], ["Hf", 0.1484, 0.2857, 0.6747], ["O", 0.5091, 0.7646, 0.6378], ["Hf", 0.5883, 0.9932, 0.768], ["O", 0.4079, 0.3993, 0.4873], ["O", 0.5275, 0.6003, 0.2912], ["O", 0.2916, 0.9435, 0.3315], ["O", 0.6432, 0.3701, 0.8011], ["O", 0.7578, 0.4089, 0.6907], ["Hf", 0.4706, 0.9703, 0.3491], ["Hf", 0.9007, 0.3378, 0.6905], ["O", 0.1233, 0.6735, 0.8015], ["Hf", 0.0123, 0.1077, 0.4447], ["Hf", 0.8331, 0.9756, 0.7011], ["Hf", 0.7047, 0.5572, 0.8599], ["Hf", 0.8531, 0.9281, 0.8398], ["O", 0.2758, 0.2303, 0.8667], ["Hf", 0.2514, 0.024, 0.3991], ["O", 0.6261, 0.3978, 0.5211], ["O", 0.7984, 0.7551, 0.8824], ["Hf", 0.1737, 0.0962, 0.7968], ["O", 0.9596, 0.4287, 0.3523], ["O", 0.8996, 0.5912, 0.4617], ["O", 0.036, 0.3228, 0.6188], ["O", 0.6484, 0.0521, 0.4037], ["O", 0.3172, 0.6101, 0.5303], ["Hf", 0.2324, 0.6248, 0.749], ["Hf", 0.6939, 0.596, 0.3071], ["O", 0.9797, 0.7394, 0.6961], ["O", 0.2941, 0.4865, 0.642], ["O", 0.5057, 0.6568, 0.4312], ["O", 0.5159, 0.5101, 0.8608], ["O", 0.6742, 0.0122, 0.6846], ["O", 0.8411, 0.2979, 0.778], ["H", 0.4728, 0.8082, 0.2513], ["H", 0.3876, 0.2098, 0.305], ["H", 0.8412, 0.1521, 0.2669], ["H", 0.561, 0.1471, 0.2544], ["H", 0.2048, 0.9279, 0.8766], ["H", 0.2142, 0.2207, 0.8982], ["H", 0.0609, 0.9054, 0.8987], ["H", 0.9754, 0.3694, 0.9158]]}, "definitions": "The barrier for holes is the channel's valence edge less the insulator's, and that for electrons is the insulator's conduction edge less the channel's. By our own rule, the glass's valence edge passes over one filled level for every 20 anions, which in oxides usually puts it 0.2 to 0.7 eV under the highest, and with nitrogen can put it further. Its conduction edge passes over up to as many empty levels that are spread over fewer than ten atoms.", "run_times": ["r²SCAN and HSE06 on the channel in our DFT code, 2 runs (3 to 12 atoms): 24 to 45 s each on 16 vCPUs (AMD EPYC, Intel Xeon).", "melt, quench and vibrations of the glass with PET-MAD, 6 runs (99 atoms): 1,754 to 2,446 s each on 4 vCPUs (AMD EPYC).", "r²SCAN relaxation of the glass in our DFT code, 6 runs (99 atoms): 129 to 827 s each on 16 vCPUs (AMD EPYC, Intel Xeon).", "levels of the glass in our DFT code, once with HSE06 and twice with dielectric-dependent PBE0, 6 runs (99 atoms): 423 to 873 s each on 16 vCPUs (AMD EPYC, Intel Xeon).", "melt and quench of the film with PET-MAD, 16 runs (131 atoms): 1,026 to 1,591 s each on 4 vCPUs (AMD EPYC, Intel Xeon).", "relaxation of the sheet on the film with PET-MAD and D3, 16 runs (167 atoms): 331 to 886 s each on 4 vCPUs (AMD EPYC).", "r²SCAN+rVV10 relaxation of the stack in our DFT code, 16 runs (167 atoms): 111 to 296 s each on 16 vCPUs (AMD EPYC, Intel Xeon)."]}